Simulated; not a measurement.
{"formula": "Ba2Ti4O9F2", "space_group": "C2/m", "property": "point defect", "of": {"defect": "La on Ba's site"}, "method": {"name": "r²SCAN supercell at one k-point, searched from several starting structures in PBEsol, relaxed in VASP, given its energies by single points in our DFT code, corrected for its size, and set against HSE06's band edges", "program": "VASP 6.6.1 for the supercells' structures, with our DFT code for their energies, our DFT code for the band edges and the permittivity, and pydefect 0.10.1 for the correction", "known_error": "Twenty donors' levels were 0.15 eV from measured ones on average, but the seven deeper than 0.1 eV were 0.4 off and the worst 1.4; formation energies were 0.5 eV off for Schottky and Frenkel pairs, nearly all in halides, and a like calculation of neutral oxygen vacancies was 0.8 eV off. All those tests but the oxygen vacancies' had VASP's energies for the supercells, and not our DFT code's. The cells weren't relaxed again in our DFT code, which would usually change the energies only slightly."}, "notes": ["Charges from +1 to −1 were calculated, in a supercell of 85 atoms whose images lie 10.4 Å apart. There, at one mean-value k-point, away from Γ, VASP relaxed ten defect structures with PBEsol, and then, with r²SCAN, the best at each charge that the defect held. A relaxation stops, often at its first step in the second functional, once it is predicted to gain under 4 meV more in the first or 8 meV in the second, and that gain is counted. One that runs out of steps may have up to 50 meV left. The size correction (after Kumagai and Oba) uses a static permittivity of 23 to 61 by axis.", "Only the nearest neighbours are listed, so longer bonds may be left out. In such a compound of Ti, HSE06's gap may be too wide as well as too narrow, and the levels' depths err with it. The edges' error also passes into the formation energies of charged states, and of those with a shallow or localised carrier.", "The remaining notes are on the crystal's structure and ground state.", "The gap in r²SCAN is typically 20 to 30% too narrow, by our tests."], "caution": "Some of these results are doubtful; see the notes after them.", "values": {"host_band_gap_eV": 4.11, "stable_charges": [1, 0], "further_charges_may_be_stable": true, "transition_levels": [{"charges": "+1/0", "above_valence_band_eV": null, "below_conduction_band_eV": null}], "formation_energy_with_fermi_level_at_valence_band_top_eV": {"+1": -3.38, "0": null}, "formation_energy_with_fermi_level_in_mid_gap_eV": -1.33, "growth_for_these_energies": {"favours_the_defect": "most", "chemical_potentials_from_elements_at_0_K_eV": {"La": -4.65, "Ba": -3.55}, "in_equilibrium_with": ["solid BaF₂ from the Materials Project", "solid Ba₂Ti₉O₂₀ from the Materials Project", "solid Ba₄Ti₁₃O₃₀ from the Materials Project", "solid Ba₄La₃F₁₇ (structure by analogy)", "solid Ba₃Ti₂₀O₄₀ from the Materials Project"]}, "unpaired_electrons": {"+1": 0, "0": 1}}, "structure": {"cell": {"a": 14.779, "b": 3.906, "c": 10.372, "beta": 133.64}, "sites": [["Ba", "4i", 0.4267, 0, 0.1461], ["Ti", "4i", 0.1182, 0, 0.5467], ["Ti", "4i", 0.1665, 0, 0.2333], ["O", "2a", 0, 0, 0], ["O", "4i", 0.0618, 0, 0.6602], ["O", "4i", 0.1194, 0, 0.35], ["O", "4i", 0.3045, 0, 0.7565], ["O", "4i", 0.3536, 0, 0.4359], ["F", "4i", 0.2154, 0, 0.0759]], "relaxed_in": "r²SCAN", "starting_structure": "a guess, made by putting other elements into another crystal's structure, and relaxing or resizing it with learned potentials"}, "ground_state": {"method": "r²SCAN", "program": "our DFT code", "energy_above_hull_meV_per_atom": 2, "magnetic_order": "none"}, "notes_on_the_results": {"notes": ["Aligned by the mean electrostatic potential, HSE06's valence-band top lies 0.70 eV below r²SCAN's, and its conduction-band bottom 0.52 eV above r²SCAN's, whose gap is 2.90 eV with the supercell's settings. Unless it is said below, a deep level stays put while those edges move, so its depth changes by that edge's shift.", "The formation energies and levels are from single points in our DFT code with r²SCAN, at the same k-point, on the structures that VASP relaxed: the perfect cell's and the defect's at charges of +1 and 0, and also as the trapped electron distorts it. The elements' energies are our DFT code's too, as the chemical potentials are. The structures, the spins, the orbitals that decide which states count and the relaxation that follows a capture are VASP's. So are r²SCAN's own gap and band edges above.", "It isn't known whether the defect can turn negative.", "At a charge of +1, it has 5 O at 2.44 to 2.92 Å and 3 F at 2.45 to 2.48 Å, where Ba had 3 F at 2.62 to 2.67 Å and 8 O at 2.72 to 3.15 Å (of which 3 O are now 3.31 to 3.39 Å away), and lies 0.3 Å off the site. At a charge of 0 the defect has the localised electron. 42% of its orbital is on one Ti, with 23% in all on three more Ti nearby. The first Ti's 6 bonds to O, of 1.85 to 2.07 Å, lengthen by between 0.01 and 0.06 Å.", "These energies put the crystal 2 meV per atom above its competing phases of other formulas, which is within the functional's error, so it is taken as level with them, which narrows the chemical potentials' range or fixes them.", "The following capture's numbers are only for information, and aren't settled, since the energy of one of its two charges isn't. At a charge of 0 the defect can capture a hole from the valence-band top, which frees 3.76 eV. The atoms then move, by 1.2 amu^½ Å in mass-weighted distance, and give 0.56 eV to phonons, so the emission peaks at 3.21 eV. Of that relaxation, 0.29 eV is the correction for the cell's size, mostly for the ions' polarisation beyond it. The motion and its forces are only those within the cell. By the forces that set off that motion, the phonons' mean energy is 78 meV, and so the Huang–Rhys factor is 7.2. That makes the band 0.49 eV wide at half its height in the cold, and 0.52 eV at 300 K. The two states' parabolas cross 4.6 eV up, which is the classical barrier to capture without light. Any error in HSE06's gap passes into these energies.", "Where La has a partly filled d or f shell, its levels are less sure, since r²SCAN misplaces such a shell. At a charge of −1 the extra electrons spread widely from each of the search's usual starting structures that settled in PBEsol, whose conduction band lies too low. A DX centre isn't ruled out.", "At a charge of 0 the electron is loosely trapped. In our tests such ones came out up to 1.1 eV deeper than in HSE06, so that charge's energy and levels aren't settled.", "These numbers aren't settled, and are only for information. With the Fermi level at the valence-band top, the formation energy came out at 0.38 eV at a charge of 0. A localised carrier's energy is from an orbital of the distorted cell without it, and moves with its band edge from r²SCAN to HSE06. Counted from the valence-band top, the runs put the level (+1/0) at 3.76 eV.", "F₂ and O₂ are taken as no richer than at 1000 K and 1 bar, and all else is at 0 K. With the Fermi level less than 3.38 eV above the valence-band top its energy is below zero, so it would form until it had pushed the Fermi level back."]}, "run_times": {"this_property": ["Our DFT code, r²SCAN single point (17 atoms, 48 k-points): 12 s on 4 vCPUs (Intel Xeon).", "Our DFT code, HSE06 single point with band energies (17 atoms, 60 k-points, bands at 6 k-points): 3.1 min on 16 vCPUs (Intel Xeon).", "Our DFT code, r²SCAN single point with band energies (17 atoms, 81 k-points, bands at 4 k-points): 19 s on 4 vCPUs (AMD EPYC).", "Our DFT code, r²SCAN DFPT Γ-point phonons, permittivity and Born charges with their ground state (17 atoms, 48 k-points, further k-points of its own for the field's response): 38 s on 16 vCPUs (Intel Xeon).", "pydefect, finite-size charge corrections, 18 runs: 2 to 4 s each on 4 vCPUs, summing to 47 s.", "Our DFT code, r²SCAN single point, 4 runs (85 atoms, 1 k-point): from 28 s (charged cell) to 76 s (spin-polarised) on 4 vCPUs (Intel Xeon), summing to 3.0 min.", "Our DFT code, r²SCAN single point with band energies (17 atoms, 81 k-points, bands at 15 k-points): 22 s on 4 vCPUs (Intel Xeon).", "Its runs, timed or not, include those on the perfect crystal, and any on an element, but not those behind its hull of competing phases."]}}